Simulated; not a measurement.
{"formula": "Ca2AuZn", "space_group": "Amm2", "property": "plasma frequency and Fermi velocity", "method": {"name": "r²SCAN", "program": "The DFT code and BoltzTraP2 26.3.1", "known_error": "In our tests on 28 metals, its plasma frequencies missed the measured ones by 13% in the median and were mostly too high, most of all in the magnets Fe and FeSn, at 1.7 and 2.6 times the measured."}, "notes": ["BoltzTraP2 interpolated the bands from 808 irreducible k-points. The sums over the Fermi surface are at 300 K, without spin–orbit coupling. The plasma frequency is Drude's, unscreened. All electrons are taken to have one mean free path λ, which isn't calculated. Correlations that make electrons heavier are left out."], "values": {"plasma_frequency_eV": 4.52, "rms_fermi_velocity_1e5_m_per_s": 5.63, "resistivity_times_mean_free_path_1e-16_ohm_m2": 15.1, "lowest_plasma_frequency_eV": 3.55, "highest_plasma_frequency_eV": 5.49, "resistivity_times_mean_free_path_along_best_axis_1e-16_ohm_m2": 11.0, "resistivity_times_mean_free_path_along_worst_axis_1e-16_ohm_m2": 22.9}, "structure": {"cell": {"a": 4.409, "b": 4.196, "c": 11.094}, "sites": [["Ca", "2a", 0, 0, 0], ["Ca", "2b", 0.5, 0, 0.2879], ["Au", "2a", 0, 0, 0.7123], ["Zn", "2b", 0.5, 0, 0.5788]], "relaxed_in": "r²SCAN", "starting_structure": "a calculated one from the Alexandria database"}, "ground_state": {"method": "r²SCAN", "program": "dft", "energy_above_hull_meV_per_atom": 21, "magnetic_order": "none"}, "notes_on_the_results": {"notes": ["The plasma frequency is 5.49 eV along a, 4.32 along b and 3.55 along c, with a root mean square of 4.52. On their own k-mesh, these sums have 0.63 states per eV and atom at the Fermi level.", "The resistivity times λ is 11.0 × 10⁻¹⁶ Ω m² along a, 15.7 along b and 22.9 along c, with a harmonic mean of 15.1."]}, "run_times": {"this_property": ["r²SCAN single point with band energies, 4 runs (4 atoms, 480 k-points): from 29 s to 43 s (both of those: bands at 320 k-points) on 4 vCPUs (AMD EPYC), summing to 2.4 min.", "r²SCAN single point with band energies (4 atoms, 480 k-points, bands at 808 k-points): 16 s on 16 vCPUs (AMD EPYC).", "BoltzTraP2, band interpolation and Boltzmann transport, 3 runs (4 atoms, 4 bands): from 9 s (136 irreducible k-points) to 11 s (335 irreducible k-points) on 4 vCPUs (Intel Xeon), summing to 30 s.", "Together these used 16 vCPU-minutes."]}}